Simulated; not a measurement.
{"material": "amorphous SiO₂/largely crystalline HfO₂ with an oxide layer of 75% Sr and 25% Ga", "family": "dipole layers between amorphous silica and largely crystalline hafnia", "design": {"dopant": "Sr", "codopant": "Ga", "share": 25}, "added_cations_1e14_per_cm2": {"Ga": 1.81, "Sr": 5.44}, "method": "Learned potentials made this structure. NEP89 quenched the two films, and PET-MAD relaxed them, and then, with every mass set to 25 u, melted the middle of the stack at 5000 K, held it at 3200 K for 4.5 ps, cooled it to 1400 K in 9 ps and then to 100 K, and relaxed it. r²SCAN at 500 eV (PAW, Γ point, dipole correction) then relaxed it for up to 12 steps, towards 0.12 eV/Å. Atoms tagged 0 stayed where the potentials put them, and those tagged 2 moved as one body. The undoped stacks' and crystalline oxides' values were calculated beforehand in the DFT code, with the same PAW files. A threshold shift is the vacuum step of a blank, which is the same stack with a layer of HfO₂, less this stack's.", "check_against_measurements": "This method missed its check: for six elements, differences between mean shifts were 0.32 V off, where 0.25 was allowed and predicting no change gives 0.44. That supports a large change's direction, and not its size. The other quantities are unchecked. No measured shift was compared for Ga. Measured with Sr alone, in other stacks: the most negative of five caps of unknown dose (Kirsch et al., Applied Physics Letters, 2008), whose shifts were 0.25 to 0.6 V in size (Sivasubramani et al., VLSI Symposium 2007).", "limits": "There is no silicon channel, gate metal or fixed charge, and the layer was put at the interface by hand. The potentials have no explicit long-range electrostatics. PET-MAD's energies favour large dipoles more than r²SCAN's do, so it probably exaggerates differences between layers. The slab's free faces can set its gap. The melt's height is fixed by an assumed volume for each oxide, which the added thickness mostly repeats.", "note": "This is one small glass. Its step scatters from glass to glass by 0.6 to 1.2 V, depending on the layer, so only the mean of many is a prediction. A state's shares are as the DFT code divides it among the atoms, and another division would give other shares.", "zero_of_the_shifts": "The blank only adds HfO₂ to HfO₂, which should shift nothing, yet its vacuum step lies 0.26 ± 0.05 V from that of the stack with no layer, for an unknown cause. So the zero of these shifts is unsure by about that much, and those from the blank were mostly more negative than the measured ones.", "threshold_shift_of_all_cells_V": {"mean": -0.777, "standard_error": 0.074, "cells": 128, "mean_from_the_stack_with_no_layer": -0.512}, "r2SCAN": {"vacuum_step_hafnia_less_silica_eV": 0.13, "slab_gap_eV": 4.054, "highest_filled_state_shares": {"O": 0.95, "Si": 0.0, "Hf": 0.05, "Sr": 0.0, "Ga": 0.0}, "lowest_empty_state_shares": {"O": 0.67, "Si": 0.15, "Hf": 0.03, "Sr": 0.12, "Ga": 0.04}, "threshold_shift_V": -1.825, "largest_force_left_eV_per_angstrom": 0.09, "dopants": {"Ga": {"effective_coordination_number": 3.92, "oxygen_bond_angstrom": 1.847, "share_of_its_oxygens_on_Si": 0.29, "share_of_its_oxygens_on_Hf": 0.71}, "Sr": {"effective_coordination_number": 5.6, "oxygen_bond_angstrom": 2.543, "share_of_its_oxygens_on_Si": 0.66, "share_of_its_oxygens_on_Hf": 0.53}}, "Si_O_Si_bridges": 40, "oxygens_on_one_Si": 16, "O_O_bonds": 0}, "structure_from_the_learned_potentials": {"cell_angstrom": [10.5, 10.5, 29.0], "elements": "O O O O O Si Si O O O O O O O Si O O Si O O O Si Si Si Si O O Si O O O Si O Si O O O O O O O Si O O O Si O Si O O Si Si O O Si O Si O O Si Si O O O Si O Si O O Si O Si O O O O Hf Hf O Hf Hf O O O O O O O O Hf O O Hf Hf O Hf O Hf Hf O O O Hf O Hf Hf O Hf O Hf O O O O Hf O Hf Hf O Hf O Hf O Hf O O O O O O O O O O O O O O O Hf Hf Hf O O O O Sr Sr O Ga Sr Ga O O O Sr O O Sr Sr O", "tags": "00010000110000011110000101110100111110010010011010111110110100111001111021121221221111122221212221111121122211212212122211121112221211222121211211111111111111111", "positions_angstrom": [[8.595, 2.858, 5.322], [7.49, 2.323, 7.632], [4.572, 2.184, 7.916], [3.086, 7.627, 10.328], [8.938, 7.068, 8.573], [7.246, 3.088, 6.223], [4.482, 1.883, 6.327], [7.182, 4.684, 6.505], [7.605, 3.154, 12.236], [6.127, 1.088, 9.907], [0.291, 10.341, 7.986], [3.583, 8.041, 5.87], [9.866, 8.601, 6.28], [5.073, 6.066, 6.434], [10.054, 2.414, 5.924], [9.94, 4.029, 12.075], [1.232, 4.675, 18.636], [4.974, 2.052, 9.483], [5.245, 5.96, 10.974], [5.875, 2.416, 5.643], [7.478, 7.368, 6.471], [3.532, 6.531, 6.474], [8.811, 2.454, 8.554], [10.354, 6.959, 9.482], [6.568, 6.095, 7.008], [8.999, 3.554, 9.704], [2.11, 10.018, 10.354], [3.129, 0.516, 11.112], [2.935, 6.519, 7.994], [2.977, 4.679, 10.216], [10.207, 0.818, 5.586], [3.209, 9.513, 6.457], [3.468, 1.632, 9.987], [1.575, 1.194, 13.472], [8.902, 8.911, 12.686], [4.29, 10.363, 11.961], [9.016, 1.153, 9.422], [2.65, 5.409, 5.66], [6.499, 6.269, 8.629], [5.216, 3.47, 10.339], [4.184, 0.282, 6.082], [2.167, 3.931, 6.201], [0.759, 5.594, 9.361], [8.343, 9.506, 8.099], [10.048, 2.59, 7.534], [6.659, 6.309, 10.245], [2.186, 1.544, 11.996], [9.527, 10.202, 8.996], [7.797, 5.335, 10.777], [0.786, 3.398, 5.498], [4.351, 4.572, 11.177], [8.604, 7.499, 11.951], [9.906, 9.792, 10.556], [0.858, 8.119, 8.993], [2.336, 3.511, 18.355], [2.064, 4.099, 7.835], [2.377, 8.701, 9.414], [9.885, 7.066, 11.029], [1.741, 9.798, 5.862], [8.54, 4.0, 11.252], [8.673, 8.107, 7.304], [3.147, 9.31, 8.06], [3.807, 4.446, 12.654], [4.988, 6.17, 15.658], [8.785, 6.074, 14.735], [3.262, 2.797, 5.796], [2.335, 5.307, 8.906], [7.21, 7.675, 11.037], [8.975, 0.985, 12.558], [9.819, 10.165, 12.188], [2.812, 1.16, 14.514], [0.245, 10.005, 6.396], [3.899, 2.648, 23.612], [5.187, 2.482, 20.01], [10.078, 2.6, 20.017], [1.458, 2.648, 23.672], [9.068, 0.813, 19.466], [2.607, 4.397, 23.247], [9.107, 7.897, 21.658], [0.57, 5.97, 17.149], [0.018, 6.146, 22.148], [9.148, 9.652, 23.608], [5.035, 6.191, 19.946], [10.107, 6.216, 20.064], [3.836, 4.14, 18.176], [2.668, 9.726, 19.497], [10.491, 0.634, 18.103], [9.147, 2.651, 23.61], [6.706, 2.649, 23.665], [2.606, 0.897, 23.246], [6.387, 0.9, 21.847], [9.436, 4.623, 17.419], [7.853, 4.399, 23.239], [9.431, 4.401, 19.505], [1.457, 9.645, 23.671], [0.02, 2.649, 22.142], [9.11, 0.905, 21.654], [1.131, 9.367, 18.302], [3.835, 0.959, 19.514], [10.359, 7.79, 17.902], [1.639, 10.362, 16.543], [7.88, 1.665, 18.032], [2.606, 7.896, 23.248], [1.983, 2.834, 16.878], [8.029, 3.117, 16.671], [5.268, 6.149, 22.138], [6.383, 4.4, 21.848], [7.854, 7.898, 23.24], [7.957, 9.636, 19.167], [9.052, 2.696, 13.817], [3.859, 0.9, 21.66], [5.129, 9.689, 19.914], [6.707, 6.15, 23.664], [3.9, 9.652, 23.618], [8.973, 7.912, 19.521], [3.858, 7.903, 21.661], [4.093, 8.032, 19.39], [7.856, 0.9, 23.238], [1.135, 0.898, 21.856], [0.022, 9.647, 22.141], [6.322, 4.4, 17.226], [5.582, 4.305, 19.311], [4.272, 0.938, 17.494], [5.269, 2.649, 22.139], [2.81, 7.414, 14.085], [2.377, 2.297, 19.419], [9.687, 2.181, 15.841], [1.133, 4.4, 21.861], [1.459, 6.146, 23.678], [3.902, 6.149, 23.614], [10.388, 9.55, 20.006], [6.707, 9.65, 23.666], [0.708, 10.313, 13.063], [2.56, 7.782, 17.848], [9.104, 4.405, 21.655], [3.855, 4.403, 21.658], [9.148, 6.148, 23.619], [5.256, 7.866, 17.742], [1.135, 7.893, 21.859], [6.518, 6.438, 17.024], [5.268, 9.65, 22.142], [3.519, 7.434, 15.901], [7.535, 4.037, 19.437], [6.384, 7.9, 21.849], [7.799, 6.967, 15.651], [8.505, 6.459, 13.169], [6.365, 10.153, 17.425], [1.014, 2.924, 10.354], [2.216, 5.675, 16.091], [3.377, 0.202, 16.0], [4.254, 7.973, 12.339], [0.684, 1.56, 16.661], [8.526, 4.471, 14.816], [7.67, 6.774, 18.631], [10.313, 6.309, 15.213], [6.471, 1.027, 12.196], [7.308, 2.224, 15.013], [0.615, 2.438, 13.792], [1.552, 5.476, 13.626], [4.168, 3.874, 15.746], [4.397, 9.278, 15.593]]}, "structure_after_r2SCAN": {"cell_angstrom": [10.5, 10.5, 29.0], "elements": "O O O O O Si Si O O O O O O O Si O O Si O O O Si Si Si Si O O Si O O O Si O Si O O O O O O O Si O O O Si O Si O O Si Si O O Si O Si O O Si Si O O O Si O Si O O Si O Si O O O O Hf Hf O Hf Hf O O O O O O O O Hf O O Hf Hf O Hf O Hf Hf O O O Hf O Hf Hf O Hf O Hf O O O O Hf O Hf Hf O Hf O Hf O Hf O O O O O O O O O O O O O O O Hf Hf Hf O O O O Sr Sr O Ga Sr Ga O O O Sr O O Sr Sr O", "tags": "00010000110000011110000101110100111110010010011010111110110100111001111021121221221111122221212221111121122211212212122211121112221211222121211211111111111111111", "positions_angstrom": [[8.595, 2.858, 5.322], [7.49, 2.323, 7.632], [4.572, 2.184, 7.916], [3.044, 7.629, 10.309], [8.938, 7.068, 8.573], [7.246, 3.088, 6.223], [4.482, 1.883, 6.327], [7.182, 4.684, 6.505], [7.494, 2.95, 12.006], [6.084, 0.99, 9.902], [0.291, 10.341, 7.986], [3.583, 8.041, 5.87], [9.866, 8.601, 6.28], [5.073, 6.066, 6.434], [10.054, 2.414, 5.924], [9.835, 3.847, 11.987], [0.942, 3.901, 18.31], [4.98, 1.994, 9.466], [5.148, 5.874, 11.001], [5.875, 2.416, 5.643], [7.478, 7.368, 6.471], [3.532, 6.531, 6.474], [8.811, 2.454, 8.554], [10.337, 6.923, 9.47], [6.568, 6.095, 7.008], [8.988, 3.616, 9.608], [1.998, 10.035, 10.228], [3.018, 0.481, 11.046], [2.935, 6.519, 7.994], [2.937, 4.638, 10.215], [10.207, 0.818, 5.586], [3.209, 9.513, 6.457], [3.462, 1.636, 10.0], [1.4, 1.035, 13.323], [8.856, 8.687, 12.688], [4.115, 10.269, 11.92], [9.115, 1.182, 9.45], [2.65, 5.409, 5.66], [6.499, 6.269, 8.629], [5.24, 3.479, 10.145], [4.184, 0.282, 6.082], [2.167, 3.931, 6.201], [0.753, 5.568, 9.33], [8.343, 9.506, 8.099], [10.048, 2.59, 7.534], [6.553, 6.239, 10.251], [1.98, 1.479, 11.864], [9.527, 10.202, 8.996], [7.673, 5.23, 10.74], [0.786, 3.398, 5.498], [4.339, 4.418, 11.123], [8.524, 7.315, 11.907], [9.792, 9.63, 10.5], [0.837, 8.077, 8.948], [1.999, 2.715, 17.953], [2.064, 4.099, 7.835], [2.338, 8.68, 9.378], [9.836, 6.92, 11.006], [1.741, 9.798, 5.862], [8.444, 3.898, 11.16], [8.673, 8.107, 7.304], [3.147, 9.31, 8.06], [3.831, 3.981, 12.549], [4.653, 5.583, 15.124], [8.504, 5.701, 14.585], [3.262, 2.797, 5.796], [2.335, 5.307, 8.906], [7.145, 7.586, 11.009], [8.79, 0.75, 12.435], [9.679, 9.963, 12.124], [2.678, 0.832, 14.288], [0.245, 10.005, 6.396], [3.452, 1.828, 23.128], [4.814, 1.69, 19.536], [9.692, 1.76, 19.522], [1.011, 1.827, 23.189], [8.602, 0.019, 18.99], [2.16, 3.577, 22.763], [8.66, 7.076, 21.174], [0.375, 5.309, 16.885], [-0.428, 5.326, 21.664], [8.701, 8.832, 23.125], [4.599, 5.382, 19.471], [9.732, 5.442, 19.57], [3.5, 3.321, 17.743], [2.261, 8.93, 18.968], [9.983, -0.18, 17.574], [8.7, 1.831, 23.127], [6.259, 1.829, 23.182], [2.159, 0.077, 22.762], [5.94, 0.079, 21.364], [9.162, 3.924, 17.048], [7.406, 3.578, 22.756], [9.124, 3.598, 19.059], [1.01, 8.825, 23.187], [-0.427, 1.828, 21.658], [8.663, 0.085, 21.171], [0.664, 8.637, 17.834], [3.48, 0.148, 19.056], [9.881, 7.085, 17.478], [1.301, 9.695, 16.106], [7.42, 0.823, 17.528], [2.159, 7.076, 22.764], [1.566, 2.115, 16.49], [7.619, 2.496, 16.443], [4.822, 5.329, 21.654], [5.936, 3.579, 21.365], [7.407, 7.078, 22.756], [7.518, 8.835, 18.705], [8.836, 2.427, 13.647], [3.412, 0.079, 21.177], [4.697, 8.839, 19.469], [6.26, 5.329, 23.18], [3.453, 8.831, 23.134], [8.519, 7.112, 19.052], [3.411, 7.083, 21.178], [3.619, 7.227, 18.98], [7.409, 0.079, 22.754], [0.688, 0.078, 21.373], [-0.425, 8.826, 21.658], [5.874, 3.748, 16.758], [5.229, 3.517, 18.838], [3.982, 0.162, 17.085], [4.822, 1.828, 21.656], [2.384, 6.901, 13.767], [2.009, 1.459, 18.968], [9.286, 1.594, 15.519], [0.686, 3.579, 21.377], [1.012, 5.326, 23.195], [3.455, 5.329, 23.131], [9.954, 8.79, 19.532], [6.26, 8.83, 23.182], [0.58, 10.145, 12.946], [1.997, 6.902, 17.436], [8.657, 3.585, 21.172], [3.408, 3.583, 21.174], [8.701, 5.328, 23.136], [4.712, 7.109, 17.269], [0.688, 7.073, 21.376], [6.086, 5.763, 16.583], [4.821, 8.83, 21.659], [3.139, 6.745, 15.54], [7.228, 3.128, 18.752], [5.938, 7.08, 21.366], [7.466, 6.597, 15.454], [8.351, 6.211, 13.045], [6.022, 9.337, 16.894], [0.992, 2.81, 10.085], [1.949, 4.952, 15.686], [3.044, -0.434, 15.597], [4.041, 7.878, 12.449], [0.272, 0.863, 16.283], [8.118, 4.126, 14.603], [7.141, 5.968, 18.279], [10.046, 5.794, 15.032], [6.275, 0.886, 12.262], [6.962, 1.828, 14.618], [0.453, 2.253, 13.738], [1.184, 4.975, 13.32], [3.82, 3.228, 15.207], [4.045, 8.64, 15.074]]}, "run_times": ["melt and quench of 2 cells with the learned potential PET-MAD, 64 runs (161 atoms): 2,079 to 7,228 s each on 4 vCPUs (AMD EPYC, Intel Xeon).", "r²SCAN relaxation, 128 runs (161 atoms): 100 to 903 s each on 16 vCPUs (AMD EPYC, Intel Xeon).", "HSE06 single point, 4 runs (161 atoms): 386 to 603 s each on 16 vCPUs (AMD EPYC)."]}